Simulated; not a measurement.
{"step": "MoO2Cl* → MoOCl* + O*", "face": "hexagonal MoSi₂(10-11)", "about": "Part of a network of reactions for the thermal atomic layer deposition of MoSi2 on itself. The slab was cut from the crystal at rev-vdW-DF2's lattice (a = 4.612, c = 6.600 Å), and is 6.8 Å thick, with its lowest 45% of atoms held and Si outermost. In rev-vdW-DF2 it had the lowest surface energy, by only 0.7%, of 24 endings of 6 low-index faces that aren't polar, each in its smallest cell, at chemical potentials midway between those of the film's equilibria with its two neighbouring solids. In rev-vdW-DF2's tests of this slab with Cl, CO and an adatom, a finer k-mesh than the energies' moved an energy of adsorption by up to 0.02 eV (1.5%), a wider cell (where the site was the same) by 0.02 eV (1.3%), and more held layers by 0.03 eV (2.0%), where the percentages are of those energies' mean size. The solid MoSi2 of a cycle's reactions is the usual form, against which this one's static energy is +0.028 eV an atom in rev-vdW-DF2. The film is taken to be this form of the crystal, though it may grow in another, or be amorphous.", "method": "Plane-wave PAW DFT in our DFT code. rev-vdW-DF2 made the structures and vibrations, from starts that learned potentials proposed, and r²SCAN+rVV10, optB88-vdW and RPBE are single points on those structures. optB88-vdW is close kin to rev-vdW-DF2, so their agreement shows little, and RPBE has no dispersion, so it binds large fragments too weakly. A star marks what is adsorbed. Each fragment is alone in its cell on a clean face, where a film that grows is crowded and rough. Energies are electronic, with no zero-point energy unless they say so. The slab is Mo18Si42, with its lowest 27 atoms held, in a cell of 1.07 nm² by 22.5 Å, with a dipole correction. Its k-mesh is 2×2 shifted for structures and 3×3 for energies, which are extrapolated from a Gaussian smearing of 0.2 eV. Each energy had a search for lower electronic states. rev-vdW-DF2's also tested for a magnet, and the other methods have spin only where it found one. Wavenumbers are with the slab held still, so by the reduced mass the stretch of a bond to one of its atoms is too low, by up to about half where that atom is much the lighter. Reactants and products are each at their lowest found, and apart, from runs that aren't among those timed here. Atoms count as bonded within 1.22 times the sum of their covalent radii plus 0.1 Å, and hollows of different stacking aren't told apart.", "search": "The learned potential PET-MAD began 18 scans and 40 guesses with the bonds half made, and refined the lowest, which it also tried at 24 other places. Another learned potential climbed from 32 copies of the lowest tops. DFT tried 3 of the lowest paths, and a lower one may exist. Moves between sites and conformers are taken to be faster than the step. One calculator jumped between all these structures, which is the likely cause of any warning on its trajectory's energy.", "known_errors": ["Against 15 barriers of small molecules on Ru, Rh, Ir and NiAl, derived from measurements (three are those of functionals that match molecular beams, one of them RPBE), the mean absolute error was 0.41 eV (46% of the mean size) in rev-vdW-DF2, 0.50 (55%) in r²SCAN+rVV10, 0.35 (39%) in optB88-vdW and 0.16 (18%) in RPBE. On average rev-vdW-DF2 put the 7 from the gas 0.56 eV (77%) too low, the 5 splittings on the surface 0.29 eV (31%) too low and the 3 recombinations 0.28 eV (22%) too high. In rev-vdW-DF2, 29 differences between them of over 0.2 eV (0.87 on average) were 58% off, and 86% had the right sign. So rev-vdW-DF2 missed our pass mark (0.2 eV and 25%, with differences under 50% off and 85% right in sign). RPBE met it. Trends between faces are barely tested. No measured case had a halogen, a precursor or a large ligand, or was on Mo or a silicide.", "In all 26 whole reactions that were checked against tabulated enthalpies (of metal halides, carbonyls and RuO₄), all four methods put the way from the gaseous precursor to the film too far uphill, by a mean 1.6 to 1.9 eV a molecule (47% to 57% of the mean size). Their spread doesn't show this error, and how it's shared among the steps is unknown.", "A random 162 steps were searched again on PET-MAD alone, about three times as hard and from another seed. In rev-vdW-DF2 its top was over 0.1 eV lower (about 14% of a typical barrier) in 24, and that much higher in 11. Only 10 of the lower ones were converged saddles that lead to the products, and those were at most 0.5 eV lower.", "As a test of the program alone, VASP made r²SCAN+rVV10 single points on the same structures for 1099 steps of smaller fragments without spin. Its barriers differed from our DFT code's by a mean 0.004 eV (0.6% of their mean size), and by at most 0.03."], "outcome": "On the lowest proposed path DFT couldn't converge this step's saddle, so the barrier is only an estimate, which may be too high or too low. The top is no stationary point: DFT relaxed it with its reacting coordinates held where PET-MAD's path was highest, and with springs on any other bond within the adsorbate that was about to part. ", "reaction_energy_eV": {"rev-vdW-DF2": -0.03, "r²SCAN+rVV10": 0.01, "optB88-vdW": -0.05, "RPBE": 0.08, "range": "0.13 eV, of values near zero (0.06 eV without RPBE)", "signs": "differ, but only by RPBE's"}, "in_rev-vdW-DF2": {"apart": {"MoO2Cl*": "Mo to 2 Mo and 3 Si; O to 1 Si; O to 1 Mo and 1 Si", "MoOCl*": "Mo to 2 Mo and 3 Si; Cl to 1 Si; O to 1 Mo and 1 Si", "O*": "O to 2 Si"}, "at_the_top": {"bonds_to_the_slab_Å": {"Mo1–Si(s)": [2.34, 2.39, 2.4], "Mo1–Mo(s)": [2.91, 3.42], "O3–Si(s)": [1.68], "O3–Mo(s)": [2.18], "O4–Si(s)": [1.73], "O4–Mo(s)": [2.12]}, "own_bonds_Å": {"Mo1–Cl2": 2.27, "Mo1–O4": 2.05}, "bader_charge_e": -2.53, "bader_charges_e": {"Mo1": 0.66, "Cl2": -0.51, "O3": -1.39, "O4": -1.3}, "work_function_eV": {"clean": 5.07, "with_it": 5.16}, "d_band_centre_of_the_bonded_atoms_when_clean_eV": -0.2, "largest_move_of_a_slab_atom_Å": 0.59, "wavenumbers_cm-1": "51 60 65 155 202 227 364 377 403 489 574 608", "structure_Å": "Mo1 0.00 0.00 0.90; Cl2 -0.11 1.03 2.91; O3 3.05 0.26 0.55; O4 1.17 -1.62 0.48; Mo(s) -0.90 -0.98 -2.26; Mo(s) 1.98 -0.57 -1.16; Si(s) 0.12 1.27 -1.14; Si(s) -2.18 -0.01 0.03; Si(s) -0.41 -2.25 0.19; Si(s) 3.21 1.88 0.15"}}, "run_times": ["a search for a fragment's poses with the learned potential PET-MAD (64 atoms): 400 s on 16 vCPUs (AMD EPYC).", "a search for a step's saddles with the learned potential PET-MAD (64 atoms): 823 s on 16 vCPUs (AMD EPYC).", "rev-vdW-DF2 search for a saddle and its ends in our DFT code, with the learned potential PET-MAD choosing the steps (64 atoms): 1,704 s on 16 vCPUs (Intel Xeon).", "rev-vdW-DF2 relaxation of a slab in our DFT code (60 atoms): 35 s on 16 vCPUs (Intel Xeon).", "rev-vdW-DF2 single point on a slab in our DFT code, with a search for lower electronic states, 3 runs (60 to 64 atoms): 17 to 202 s each on 16 vCPUs (AMD EPYC).", "r²SCAN+rVV10 single point on a slab in our DFT code, with a search for lower electronic states, 2 runs (60 to 64 atoms): 61 to 89 s each on 16 vCPUs (AMD EPYC).", "optB88-vdW single point on a slab in our DFT code, with a search for lower electronic states, 2 runs (60 to 64 atoms): 25 to 101 s each on 16 vCPUs (AMD EPYC, Intel Xeon).", "RPBE single point on a slab in our DFT code, with a search for lower electronic states, 2 runs (60 to 64 atoms): 34 to 112 s each on 16 vCPUs (Intel Xeon).", "searches for saddles and their ends with a learned potential, and not DFT (64 atoms): 12 s on one shared H100.", "rev-vdW-DF2 force constants of an adsorbate by finite differences in our DFT code (64 atoms): 590 s on 16 vCPUs (Intel Xeon)."]}